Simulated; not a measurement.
{"film": "amorphous Ga–Zn oxide (Ga:Zn = 1:2)", "defect": "one added H", "method": "Plane-wave PAW DFT in VASP 6.6.1, with the potentials In_d, Ga_d_GW, Zn, O and H, at 450 eV, in a periodic amorphous cell of about 72 metal atoms, made self-consistent at the one k-point (¼, ¼, ¼). Each run begins with a rough one in PBEsol, which in a charged cell gives a BRMIX warning, as it starts from neutral atoms. Every run is a single point at a structure that r²SCAN relaxed in our DFT code, in a cell that a learned potential had quenched. A defect's structure is a minimum from a search about one site. It needn't be the lowest there, nor its charge the stable one. The cell has one defect for about 100 O, and a uniform background cancels any charge. Its O are matched to the perfect film's by the least movement, which also names any vacant site, and a distance from the defect is from the nearest of that site and its H. r²SCAN and LAK are meta-GGAs, and HSE06 is a screened hybrid. A quadrupole coupling, as NMR sees it, is C_Q = eQV_zz/h, where V_zz is the largest principal value in size of the electric field gradient at the nucleus, with the atoms at rest and no spin. η is that tensor's asymmetry, from 0 to 1, and near 1 the sign of C_Q means little. Q is 2.85783 for ²H, −25.58 for ¹⁷O, 772 for ¹¹⁵In, 107 for ⁷¹Ga and 122 for ⁶⁷Zn, in mb (Pyykkö, Mol. Phys. 116, 1328, 2018), the last good to 8%. The cores are frozen, so their polarisation is left out. The atoms described are any H, any hydroxyl's O, the nearest metal to any H on metal and, where electrons are trapped, the nearby metal or pair of metals whose spheres gain most s electrons in r²SCAN. Beside an H, those must also match the metals that hold the electrons in our DFT code. If that leaves no O or no metal, the most changed one is added, which is that within 4 Å whose 1s level the defect moves most, up or down. In, Ga and Zn count as bonded to O within 2.65, 2.35 and 2.5 Å, and to H within 2.45, 2.2 and 2.25, and H to O within 1.3.", "film's_making": "The film is modelled by 7 cubic, periodic and stoichiometric cells of 156 atoms, with no surface and no hydrogen of their own. A learned potential cooled each from a melt, at 30 K/ps from 1,900 to 700 K, at no pressure. Most compositions were cooled more slowly, but those like this one then tend to crystallise. 1 more of this film's cells was dropped for beginning to crystallise. r²SCAN relaxed the cells to zero pressure, though a cube keeps a shear stress of about 1 GPa, and aged them: it put a vacancy (neutral, and +2) or a proton at each O, or a hydride beside each metal atom, relaxed, undid that and relaxed again, and kept any form that was over 0.04 eV lower with no O–O or metal–metal bond. A wider search can still find lower ones. A sputtered or ALD film isn't made so, and its structure may differ.", "known_errors": "Against PySCF's r²SCAN with all electrons in 11 small molecules, the gradients at In, Ga and Zn were on average 10 to 12% too small with the usual potentials, and 2 to 4% with semicore ones, which free the next s and p shells. With either they were about 4% too small at O, and 3% too large at H. In four cells of amorphous InGaZnO₄, semicore potentials raised In's by 10%, Ga's by 9% and Zn's by 4%. No value here is corrected for that. In five defects' cells with the usual potentials, a cutoff of 600 eV or four k-points moved an element's in r²SCAN by under 1% on average. No larger cell was tried, and no second code has repeated a film.", "lab_check": "Against seven measured couplings of Zn, Ga and O in crystalline oxides and hydroxides, r²SCAN's median miss was 20%, which misses our bar of 15%, LAK's 20% and HSE06's 18%. r²SCAN's were 20 to 26% too small at three Ga, 43% at the one Zn, and up to 17% too large at three O. With semicore potentials, which we tried afterwards, its median miss was 18%. We found none at In or H, or in a film.", "series": "Quadrupole couplings: added H atoms in amorphous Ga–Zn oxide (Ga:Zn = 1:2)", "cell": {"name": "cell 4, site 75", "atoms_with_no_defect": "Ga24 Zn48 O84", "side_Å": 12.56, "film's_density_g/cm³": 5.14}, "charge": "−1", "hydrogen_is": "a hydroxyl", "atoms_within_4_Å_of_the_defect_or_described_below,_by_their_numbers_in_this_cell,_xyz_in_Å": "H 156: 0.00 0.00 0.00; O 87: -0.11 -0.97 -0.07; O 153: 0.33 1.54 1.23; Ga 18: -2.01 -1.12 -0.42; O 140: 2.46 -0.30 0.18; Ga 23: 1.78 0.55 1.68; Ga 6: 1.62 -1.85 -0.55; O 124: -2.05 0.47 -1.45; Zn 42: -1.43 1.45 2.16; O 75: 1.11 -1.81 -2.45; O 91: 1.39 -0.81 2.89; Zn 35: -1.27 1.01 -3.07; O 90: 0.76 -3.51 -0.28; Zn 43: 0.95 3.36 0.93; O 123: -2.08 -2.46 -1.79; Zn 67: 1.52 2.35 -2.45; Zn 27: -3.30 1.65 -0.51; O 82: -1.51 -0.09 3.44; Zn 46: -3.49 -0.61 1.44; O 130: -3.27 1.43 1.43; Ga 10: -0.53 -2.70 -2.74; Ga 4: -0.23 -1.39 3.63; Zn 56: 3.75 0.47 -1.02; O 138: -0.64 -2.85 2.64; O 115: 2.74 0.76 -2.73; O 148: -0.37 2.76 -2.82; O 98: 1.92 3.39 -0.83", "about_this_form": ["The perfect film here is a lower form of the cell, to which the search for this defect led.", "Its H is bonded as at charge +1, and metals nearby trap the two further electrons. Except in Ga-rich films with no In, such forms nearly always lie over their site's form at +1 in HSE06, even with the Fermi level at the conduction edge."], "nuclei": [{"nucleus": "²H of atom 156", "is": "a hydroxyl's H", "neighbours_(and_how_many_O_each_metal_has)": "nearest O at 0.974 and 2.00 Å; its O has Ga at 1.94 Å (3 O), Ga at 1.99 Å (5 O)", "C_Q_MHz": {"r²SCAN": 0.265, "LAK": 0.264, "HSE06": 0.267}, "η": {"r²SCAN": 0.11, "LAK": 0.11, "HSE06": 0.1}}, {"nucleus": "¹⁷O of atom 87", "is": "a hydroxyl's O", "neighbours_(and_how_many_O_each_metal_has)": "Ga at 1.94 Å (3 O), Ga at 1.99 Å (5 O); H at 0.974 Å", "from_the_defect_Å": 0.97, "in_the_perfect_film": "Ga at 1.80 Å (4 O), Zn at 1.90 Å (4 O), Zn at 1.96 Å (4 O)", "moved_from_there_Å": 2.84, "in_the_perfect_film_in_r²SCAN": {"C_Q_MHz": 5.05, "η": 0.64}, "C_Q_MHz": {"r²SCAN": 6.79, "LAK": 6.62, "HSE06": 6.93}, "η": {"r²SCAN": 0.77, "LAK": 0.89, "HSE06": 0.75}}, {"nucleus": "⁷¹Ga of atom 18", "is": "a metal with a share of the trapped electrons", "neighbours": "O at 1.90, 1.91 and 1.94 Å; nearest metal Zn at 2.44 Å", "from_the_defect_Å": 2.34, "in_the_perfect_film": "O at 1.80, 1.87, 1.88 and 1.92 Å; nearest metal Ga at 2.98 Å", "moved_from_there_Å": 0.68, "s_electrons_gained_in_r²SCAN": 0.13, "in_the_perfect_film_in_r²SCAN": {"C_Q_MHz": -15.1, "η": 0.77}, "C_Q_MHz": {"r²SCAN": -23.8, "LAK": -25.2, "HSE06": -25.3}, "η": {"r²SCAN": 0.33, "LAK": 0.32, "HSE06": 0.32}}, {"nucleus": "⁶⁷Zn of atom 46", "is": "a metal with a share of the trapped electrons", "neighbours": "O at 2.02, 2.06 and 2.10 Å; nearest metal Ga at 2.44 Å", "from_the_defect_Å": 3.83, "in_the_perfect_film": "O at 1.90, 1.92, 2.00 and 2.05 Å; nearest metal Zn at 2.97 Å", "moved_from_there_Å": 0.31, "s_electrons_gained_in_r²SCAN": 0.06, "in_the_perfect_film_in_r²SCAN": {"C_Q_MHz": 29.8, "η": 0.39}, "C_Q_MHz": {"r²SCAN": 29.3, "LAK": 30.0, "HSE06": 30.3}, "η": {"r²SCAN": 0.37, "LAK": 0.4, "HSE06": 0.42}}], "other_atoms_within_4_Å": {"columns": "the atom (and its neighbours), its distance from the defect in Å, C_Q in MHz in the perfect film in r²SCAN, the same here in r²SCAN, LAK and HSE06, and η here in r²SCAN", "rows": ["O 153 (GaZn2) 2.00 4.99 4.51 4.19 4.68 0.47", "O 140 (Ga2Zn) 2.49 5.88 6.06 5.69 6.26 0.46", "Ga 23 (4 O) 2.51 -11.8 11.3 11.2 11.7 0.56", "Ga 6 (5 O, was 4 O) 2.52 22.2 20.3 20.4 21.2 0.87", "O 124 (GaZn2) 2.56 5.76 4.59 4.23 4.78 0.69", "Zn 42 (4 O) 2.97 -16.1 -13.8 -14.0 -14.3 0.64", "O 75 (Ga3) 3.24 5.78 6.07 5.65 6.29 0.47", "O 91 (Ga3) 3.31 6.30 6.07 5.73 6.25 0.25", "Zn 35 (4 O) 3.47 29.6 35.0 35.6 35.6 0.35", "O 90 (GaZn2, was Ga2Zn) 3.60 5.28 3.48 3.31 3.60 0.17", "Zn 43 (4 O) 3.61 -14.7 -13.7 -13.9 -14.1 0.32", "O 123 (Ga2Zn) 3.69 5.99 5.86 5.48 6.03 0.27", "Zn 67 (4 O) 3.72 30.3 30.4 31.1 30.8 0.19", "Zn 27 (4 O) 3.72 -12.0 -10.6 -10.7 -11.0 0.63", "O 82 (Ga2Zn) 3.76 5.12 5.03 4.74 5.20 0.20", "O 130 (Zn4, was Zn3) 3.85 2.35 1.83 1.76 1.96 0.46", "Ga 10 (4 O) 3.88 -12.2 14.7 14.9 15.4 0.52", "Ga 4 (4 O) 3.90 -12.7 11.3 11.3 11.8 0.72", "Zn 56 (4 O) 3.91 -11.3 -12.9 -13.0 -13.4 0.52", "O 138 (GaZn2) 3.94 4.00 5.12 4.68 5.33 0.66", "O 115 (GaZn3) 3.94 -3.15 -2.73 -2.61 -2.82 0.04", "O 148 (Zn4, was GaZn3) 3.96 1.73 -0.84 -0.79 -0.89 0.80", "O 98 (GaZn3) 3.98 2.86 3.13 3.06 3.17 0.38"]}, "run_times": ["r²SCAN ground state, with core levels and field gradients, in VASP, 2 runs (156 to 157 atoms): 558 to 624 s each on 16 vCPUs (AMD EPYC).", "LAK ground state, with core levels and field gradients, in VASP (157 atoms): 417 s on 16 vCPUs (AMD EPYC).", "HSE06 ground state, with core levels and field gradients, in VASP (157 atoms): 3,453 s on 16 vCPUs (AMD EPYC)."]}